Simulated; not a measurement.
{"formula": "Pd2Cu2AgAu2", "space_group": "C2/m", "property": "plasma frequency and Fermi velocity", "method": {"name": "r²SCAN", "program": "The DFT code and BoltzTraP2 26.3.1", "known_error": "In our tests on 28 metals, its plasma frequencies missed the measured ones by 13% in the median and were mostly too high, most of all in the magnets Fe and FeSn, at 1.7 and 2.6 times the measured."}, "notes": ["BoltzTraP2 interpolated the bands from 4508 irreducible k-points. The sums over the Fermi surface are at 300 K, without spin–orbit coupling. The plasma frequency is Drude's, unscreened. All electrons are taken to have one mean free path λ, which isn't calculated. Correlations that make electrons heavier are left out."], "structure": {"cell": {"a": 8.862, "b": 4.01, "c": 5.951, "beta": 95.24}, "sites": [["Pd", "4i", 0.2926, 0, 0.8392], ["Cu", "4i", 0.1357, 0, 0.4294], ["Ag", "2a", 0, 0, 0], ["Au", "4i", 0.413, 0, 0.2971]], "relaxed_in": "r²SCAN", "starting_structure": "a calculated one from the Alexandria database"}, "values": {"plasma_frequency_eV": 5.87, "rms_fermi_velocity_1e5_m_per_s": 8.25, "resistivity_times_mean_free_path_1e-16_ohm_m2": 12.6, "lowest_plasma_frequency_eV": 5.35, "highest_plasma_frequency_eV": 6.78, "resistivity_times_mean_free_path_along_best_axis_1e-16_ohm_m2": 10.1, "resistivity_times_mean_free_path_along_worst_axis_1e-16_ohm_m2": 14.9}, "ground_state": {"method": "r²SCAN", "program": "dft", "energy_above_hull_meV_per_atom": 37, "magnetic_order": "none"}, "notes_on_the_results": {"notes": ["The plasma frequency is 6.78 eV at 13° from the normal to the bc plane, 5.37 along b and 5.35 at 13° from c, with a root mean square of 5.87. On their own k-mesh, these sums have 0.29 states per eV and atom at the Fermi level.", "The resistivity times λ is 10.1 × 10⁻¹⁶ Ω m² at 13° from the normal to the bc plane, 14.0 along b and 14.9 at 13° from c, with a harmonic mean of 12.6."]}, "run_times": {"this_property": ["r²SCAN single point with band energies, 11 runs (7 atoms, 480 k-points): from 10 s (bands at 216 k-points) to 19 s (bands at 1,127 k-points) on 16 vCPUs (AMD EPYC), summing to 2.8 min.", "BoltzTraP2, band interpolation and Boltzmann transport, 3 runs (7 atoms, 4 bands): from 9 s (216 irreducible k-points) to 13 s (1,513 irreducible k-points) on 4 vCPUs (AMD EPYC), summing to 31 s.", "BoltzTraP2, band interpolation and Boltzmann transport (7 atoms, 4 bands, 4,508 irreducible k-points): 65 s on 32 vCPUs (AMD EPYC).", "Together these used 82 vCPU-minutes."]}}